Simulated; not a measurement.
{"formula": "La2PtGe2", "space_group": "C2/m", "property": "relaxed structure and formation energy", "method": {"name": "r²SCAN", "program": "dft", "known_error": "On alloys and other crystals with few anions or none in our tests, it missed measured formation enthalpies by 0.05 eV per atom and volumes by 1.5% on average. Its competing phases and elements may have used any of our builds. Put on one zero, their energies agreed within 0.13 meV per atom in nine of ten, but about one magnetic run in fifty ended in another state."}, "notes": ["A learned potential took the relaxation's first steps, and DFT finished it. No distortion of lower symmetry was looked for, except any that an order of spins or orbitals brings, so the crystal may be unstable against one.", "The values with spin–orbit coupling rest on a further run, with no atom moved. All the others leave it out.", "The hull is built from a list of measured and predicted phases of these elements, in the same method. Most of those were relaxed by a learned potential and then loosely by DFT, which in a few left the potential's cell as it was.", "In our tests the cohesive energies of 22 transition metals missed by 0.4 eV per atom on average, and a compound carries its elements' errors in proportion.", "The states at the Fermi level are averaged over about 0.1 eV.", "A label such as La1 counts that element's sites, in the structure's order.", "The formation energy is relative to double hcp La, fcc Pt and diamond Ge.", "Our list of phases has no other structure of this formula, so none was compared."], "structure": {"cell": {"a": 11.245, "b": 4.415, "c": 11.267, "beta": 118.02}, "sites": [["La", "4i", 0.0971, 0, 0.3936], ["La", "4i", 0.2918, 0, 0.8576], ["Pt", "4i", 0.4475, 0, 0.1918], ["Ge", "4i", 0.0487, 0, 0.9202], ["Ge", "4i", 0.3853, 0, 0.3881]], "relaxed_in": "r²SCAN", "before_relaxation": {"source": "a calculated one from the Alexandria database", "space_group": "C2/m", "cell": {"a": 11.212, "b": 4.445, "c": 11.296, "beta": 118.34}, "sites": [["La", "4i", 0.0952, 0, 0.3933], ["La", "4i", 0.2929, 0, 0.8548], ["Pt", "4i", 0.4438, 0, 0.1898], ["Ge", "4i", 0.0519, 0, 0.9222], ["Ge", "4i", 0.3821, 0, 0.3875]]}}, "values": {"formation_energy_eV_per_atom": -1.102, "energy_above_hull_meV_per_atom": 6, "cohesive_energy_eV_per_atom": 5.36, "band_gap_eV": 0.0, "states_at_fermi_level_per_eV_per_atom": 0.38, "unenhanced_sommerfeld_coefficient_mJ_per_K2_per_mol_of_atoms": 0.89, "density_g_per_cm3": 8.32, "volume_Å3_per_atom": 24.69, "magnetic_order": "none", "formation_energy_with_spin_orbit_eV_per_atom": -1.096, "band_gap_with_spin_orbit_eV": 0.0, "states_at_fermi_level_with_spin_orbit_per_eV_per_atom": 0.37, "dimensions_of_bonding": 3, "is_polar": false, "nearest_neighbours_Å": {"Ge–Ge": 2.51, "Pt–Ge": 2.55, "La–Pt": 3.05, "La–Ge": 3.12}, "neighbours": {"La1": "2 Pt at 3.05 Å, 6 Ge at 3.12 to 3.27 Å and 4 La (2 at 3.83, 1 at 3.93 and 1 at 3.94 Å)", "La2": "7 Ge at 3.13 to 3.43 Å, 4 Pt (1 at 3.23 and 3 at 3.32 Å) and 1 La at 3.94 Å", "Pt": "3 Ge (2 at 2.55 and 1 at 2.61 Å) and 6 La (2 at 3.05, 1 at 3.23 and 3 at 3.32 Å)", "Ge1": "1 Ge at 2.51 Å, 2 Pt at 2.55 Å and 6 La at 3.12 to 3.43 Å", "Ge2": "1 Pt at 2.61 Å, 1 Ge at 2.63 Å (Pt–Ge–Ge 106°) and 7 La at 3.23 to 3.36 Å"}, "lowest_mixture_of_other_formulas": [{"formula": "La3Pt2Ge3", "space_group": "Cmcm", "share_of_atoms": 0.6, "formation_energy_eV_per_atom": -1.146, "structure_is_from": "Alexandria"}, {"formula": "La3Pt2Ge4", "space_group": "C2/m", "share_of_atoms": 0.225, "formation_energy_eV_per_atom": -1.111, "structure_is_by_analogy": true}, {"formula": "La4Ge3", "space_group": "I-43d", "share_of_atoms": 0.175, "formation_energy_eV_per_atom": -0.974, "structure_is_by_analogy": true}], "energy_above_that_mixture_meV_per_atom": 6}, "notes_on_the_results": {"notes": ["The relaxed crystal is itself among the listed phases, one from Alexandria.", "No lower state came from starting with parallel spins."]}, "run_times": {"relaxation_and_ground_state": ["The learned potential PET-MAD, first guess at the structure, which DFT may not use (10 atoms): 16 s on 4 vCPUs (AMD EPYC).", "r²SCAN single point, 2 runs (10 atoms): 12 s (128 k-points, light settings) and 24 s (40 k-points, spin-polarised) on 4 vCPUs (AMD EPYC).", "r²SCAN single point, 3 runs (10 atoms): from 9 s (128 k-points, spin-polarised, light settings) to 14 s (450 k-points) on 16 vCPUs (AMD EPYC), summing to 35 s.", "r²SCAN relaxation (10 atoms, 196 k-points, 8 steps): 13 s on 16 vCPUs (AMD EPYC).", "r²SCAN single point with band energies (10 atoms, 240 k-points, bands at 278 k-points): 24 s on 16 vCPUs (AMD EPYC).", "r²SCAN single point with density of states (10 atoms, 100 k-points, 800-point k-mesh for the density of states): 14 s on 16 vCPUs (AMD EPYC).", "r²SCAN+SOC single point with density of states (10 atoms, 100 k-points, 800-point k-mesh for the density of states): 50 s on 16 vCPUs (AMD EPYC).", "Together these used 40 vCPU-minutes."]}}